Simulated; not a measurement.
{"step": "Ta(NH2)F4* → TaF4* + NH2*", "face": "ε-TaN(10-11)", "about": "Part of a network of reactions for the thermal atomic layer deposition of TaN on itself. The slab was cut from the crystal at rev-vdW-DF2's lattice (a = 5.210, c = 2.913 Å), and is 9.2 Å thick, with its lowest 58% of atoms held and N outermost. In rev-vdW-DF2 it had the lowest surface energy of 12 endings with the film's own formula, of 4 low-index faces that aren't polar, each in its smallest cell. In rev-vdW-DF2's tests of this slab with Cl, CO and an adatom, a finer k-mesh than the energies' moved an energy of adsorption by up to 0.02 eV (0.7%), a wider cell (where the site was the same) by 0.006 eV (0.3%), and more held layers by 0.03 eV (1.1%), where the percentages are of those energies' mean size. Vibrations are taken on a rigid slab, so by the reduced mass the stretch of a bond to one of its N, other than H's, can be a quarter or more too low. The film is taken to be this form of the crystal, though it may grow in another, or be amorphous.", "method": "Plane-wave PAW DFT in our DFT code. rev-vdW-DF2 made the structures and vibrations, from starts that learned potentials proposed, and r²SCAN+rVV10, optB88-vdW and RPBE are single points on those structures. optB88-vdW is close kin to rev-vdW-DF2, so their agreement shows little, and RPBE has no dispersion, so it binds large fragments too weakly. A star marks what is adsorbed. Each fragment is alone in its cell on a clean face, where a film that grows is crowded and rough. Energies are electronic, with no zero-point energy unless they say so. The slab is Ta48N48, with its lowest 56 atoms held, in a cell of 1.12 nm² by 25 Å, with a dipole correction. Its k-mesh is 2×2 shifted for structures and 3×3 shifted for energies, which are extrapolated from a Gaussian smearing of 0.2 eV. Each energy had a search for lower electronic states. rev-vdW-DF2's also tested for a magnet, and the other methods have spin only where it found one. Wavenumbers are with the slab held still, so by the reduced mass the stretch of a bond to one of its atoms is too low, by up to about half where that atom is much the lighter. Reactants and products are each at their lowest found, and apart, from runs that aren't among those timed here. Atoms count as bonded within 1.22 times the sum of their covalent radii plus 0.1 Å, and hollows of different stacking aren't told apart.", "search": "The learned potential PET-MAD began 18 scans and 40 guesses with the bonds half made, and refined the lowest, which it also tried at 24 other places. Another learned potential climbed from 32 copies of the lowest tops. DFT tried 2 of the lowest paths, and a lower one may exist. Moves between sites and conformers are taken to be faster than the step. One calculator jumped between all these structures, which is the likely cause of any warning on its trajectory's energy.", "known_errors": ["Against 15 barriers of small molecules on Ru, Rh, Ir and NiAl, derived from measurements (three are those of functionals that match molecular beams, one of them RPBE), the mean absolute error was 0.41 eV (46% of the mean size) in rev-vdW-DF2, 0.50 (55%) in r²SCAN+rVV10, 0.35 (39%) in optB88-vdW and 0.16 (18%) in RPBE. On average rev-vdW-DF2 put the 7 from the gas 0.56 eV (77%) too low, the 5 splittings on the surface 0.29 eV (31%) too low and the 3 recombinations 0.28 eV (22%) too high. In rev-vdW-DF2, 29 differences between them of over 0.2 eV (0.87 on average) were 58% off, and 86% had the right sign. So rev-vdW-DF2 missed our pass mark (0.2 eV and 25%, with differences under 50% off and 85% right in sign). RPBE met it. Trends between faces are barely tested. No measured case had a halogen, a precursor or a large ligand, or was on Mo or a silicide.", "In all 26 whole reactions that were checked against tabulated enthalpies (of metal halides, carbonyls and RuO₄), all four methods put the way from the gaseous precursor to the film too far uphill, by a mean 1.6 to 1.9 eV a molecule (47% to 57% of the mean size). Their spread doesn't show this error, and how it's shared among the steps is unknown.", "A random 162 steps were searched again on PET-MAD alone, about three times as hard and from another seed. In rev-vdW-DF2 its top was over 0.1 eV lower (about 14% of a typical barrier) in 24, and that much higher in 11. Only 10 of the lower ones were converged saddles that lead to the products, and those were at most 0.5 eV lower.", "As a test of the program alone, VASP made r²SCAN+rVV10 single points on the same structures for 1099 steps of smaller fragments without spin. Its barriers differed from our DFT code's by a mean 0.004 eV (0.6% of their mean size), and by at most 0.03."], "outcome": "The top is a saddle that was converged on DFT's forces, with a negative curvature along its mode. DFT relaxations from its two sides gave the structures before and after it. Those could stop at 0.05 eV/Å, so either may be a shelf and no true minimum.", "top_above_the_reactants_eV": {"rev-vdW-DF2": 0.57, "r²SCAN+rVV10": 0.67, "optB88-vdW": 0.58, "RPBE": 0.73, "range": "0.16 eV, 25% of their mean size (0.10 eV without RPBE)"}, "reaction_energy_eV": {"rev-vdW-DF2": -0.71, "r²SCAN+rVV10": -0.76, "optB88-vdW": -0.73, "RPBE": -0.56, "range": "0.20 eV, 29% of their mean size (0.05 eV without RPBE)", "signs": "agree"}, "rates": {"about": "By transition-state theory, at kT/h over the highest in free energy of the top and the two sides, with no tunnelling, diffusion or count of equivalent paths. Where two fragments meet, a constant is per site, and is to be multiplied by both coverages. The adsorbate's atoms vibrate harmonically on a rigid slab, with imaginary modes and those under 50 cm⁻¹ raised to that, which understates the entropy of what is loosely bound.", "°C": [200, 300, 400], "forward": {"rev-vdW-DF2_zero_point_change_to_the_top_eV": -0.07, "rev-vdW-DF2_prefactor_over_the_top_at_300_°C_per_s": "1.8e+13", "log10_rate_constant_per_s": {"rev-vdW-DF2": [7.9, 8.9, 9.6], "r²SCAN+rVV10": [6.8, 8.0, 8.8], "optB88-vdW": [7.7, 8.7, 9.5], "RPBE": [6.1, 7.4, 8.4], "range": [1.8, 1.5, 1.2], "range_without_RPBE": [1.1, 0.9, 0.8]}}, "backward": {"rev-vdW-DF2_zero_point_change_to_the_top_eV": -0.05, "rev-vdW-DF2_prefactor_over_the_top_at_300_°C_per_s": "2.3e+13", "log10_rate_constant_per_s": {"rev-vdW-DF2": [0.2, 2.6, 4.2], "r²SCAN+rVV10": [-1.3, 1.3, 3.2], "optB88-vdW": [-0.1, 2.3, 4.0], "RPBE": [0.1, 2.5, 4.1], "range": [1.5, 1.3, 1.0], "range_without_RPBE": [1.5, 1.3, 1.0]}}}, "in_rev-vdW-DF2": {"apart": {"Ta(NH2)F4*": "Ta to 1 N and 4 Ta; F to 1 Ta (×2); N to 1 Ta", "TaF4*": "Ta to 1 N and 4 Ta; F to 1 Ta (×3)", "NH2*": "N to 2 Ta"}, "along_the_path": {"before": {"eV_against_the_top_on_the_structures_mesh": -0.32, "parting_Ta1–N6_Å": 2.64, "bonded": "Ta to 2 N and 4 Ta; F to 1 Ta (×3); N to 2 Ta"}, "top": {"eV_against_the_top_on_the_structures_mesh": 0.0, "parting_Ta1–N6_Å": 3.56, "bonded": "Ta to 2 N and 3 Ta; F to 1 Ta (×2); N to 1 Ta"}, "after": {"eV_against_the_top_on_the_structures_mesh": -0.79, "parting_Ta1–N6_Å": 4.14, "bonded": "Ta to 2 N and 4 Ta; F to 1 Ta (×3); N to 2 Ta"}}, "at_the_top": {"bonds_to_the_slab_Å": {"Ta1–N(s)": [1.99, 2.28], "Ta1–Ta(s)": [2.94, 3.05, 3.05], "F2–Ta(s)": [2.19], "F4–Ta(s)": [2.1], "N6–Ta(s)": [2.03]}, "own_bonds_Å": {"Ta1–F2": 2.13, "Ta1–F3": 1.9, "Ta1–F4": 2.06, "Ta1–F5": 1.98, "N6–H7": 1.02, "N6–H8": 1.03}, "bader_charge_e": -0.79, "bader_charges_e": {"Ta1": 2.49, "F2": -0.72, "F3": -0.65, "F4": -0.71, "F5": -0.72, "N6": -1.25, "H7": 0.36, "H8": 0.41}, "work_function_eV": {"clean": 4.28, "with_it": 4.88}, "d_band_centre_of_the_bonded_atoms_when_clean_eV": 0.9, "largest_move_of_a_slab_atom_Å": 0.19, "wavenumbers_cm-1": "109i 44 76 114 132 144 161 186 208 223 239 277 369 416 426 438 483 540 561 610 650 1486 3357 3445", "structure_Å": "Ta1 0.00 0.00 1.21; F2 0.64 -2.02 1.36; F3 -0.71 -0.29 2.95; F4 2.01 0.31 1.53; F5 -0.12 1.95 1.56; N6 -2.96 1.97 1.20; H7 -3.63 1.26 1.52; H8 -2.27 2.14 1.93; Ta(s) -1.70 0.52 -1.27; Ta(s) 0.30 -2.14 -0.79; N(s) 0.35 1.03 -0.79; Ta(s) 2.49 0.43 -0.51; N(s) -1.33 -1.02 0.14; Ta(s) -2.97 3.15 -0.45"}}, "run_times": ["a search for a fragment's poses with the learned potential PET-MAD (104 atoms): 631 s on 16 vCPUs (AMD EPYC).", "a search for a step's saddles with the learned potential PET-MAD (104 atoms): 645 s on 16 vCPUs (Intel Xeon).", "rev-vdW-DF2 search for a saddle and its ends in our DFT code, with the learned potential PET-MAD choosing the steps (104 atoms): 3,114 s on 16 vCPUs (Intel Xeon).", "rev-vdW-DF2 relaxation of a slab in our DFT code (96 atoms): 72 s on 16 vCPUs (AMD EPYC).", "rev-vdW-DF2 single point on a slab in our DFT code, with a search for lower electronic states, 3 runs (96 to 104 atoms): 51 to 1,028 s each on 16 vCPUs (AMD EPYC, Intel Xeon).", "r²SCAN+rVV10 single point on a slab in our DFT code, with a search for lower electronic states, 2 runs (96 to 104 atoms): 414 to 514 s each on 16 vCPUs (AMD EPYC, Intel Xeon).", "optB88-vdW single point on a slab in our DFT code, with a search for lower electronic states, 2 runs (96 to 104 atoms): 78 to 119 s each on 16 vCPUs (AMD EPYC, Intel Xeon).", "RPBE single point on a slab in our DFT code, with a search for lower electronic states, 2 runs (96 to 104 atoms): 153 to 241 s each on 16 vCPUs (Intel Xeon).", "searches for saddles and their ends with a learned potential, and not DFT (104 atoms): 29 s on one shared H100.", "rev-vdW-DF2 force constants of an adsorbate by finite differences in our DFT code, 2 runs (104 atoms): 798 to 917 s each on 16 vCPUs (AMD EPYC, Intel Xeon)."]}